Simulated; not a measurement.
{"formula": "CoPt3Te8", "space_group": "C2/m", "property": "optical response and colour of a metal", "method": {"name": "r²SCAN+rVV10", "program": "dft", "known_error": "In our tests on 21 metals, its reflectance near 633 nm missed the measured one by 4 percentage points in the median, but by 19 to 28 in copper, TiN and AuAl₂, and in an earlier test by 38 in VN."}, "notes": ["The spectrum is that of independent particles, without local fields or spin–orbit coupling. The free electrons' damping isn't calculated, but taken as 0.1 eV. The transitions between bands are smeared by 0.1 eV, and their lifetimes, which would smooth peaks and dips, are left out.", "A reflectance is a flat surface's at normal incidence, and the colour is that of its mirror reflection in daylight. They and ε are means over polarisations. The film is free-standing and has that mean ε, and the sunlight is AM1.5G. The sphere is far smaller than the wavelength, and a value for a range is a mean over photon energy.", "Local fields would change ε most for light polarised perpendicular to its layers.", "The lowest plasmon is taken as the first energy at which ε₁ rises through zero with an ε₂ under 2, or under 5 if that zero is sharp. The strongest peak of energy loss can lie far higher. Over 8 eV ε₁ often grazes zero, so the plasmon can be many eV wide, and another zero could have counted. Its energy hasn't been tested against measurement."], "values": {"unscreened_plasma_energy_of_free_electrons_eV": 3.44, "least_unscreened_plasma_energy_over_polarisations_eV": 2.93, "polarisation_of_plasmon_and_onset": "in the direction in which the crystal conducts best", "lowest_plasmon_eV": 19.02, "interband_onset_eV": null, "reflectance_percent": {"450 nm": 57, "550 nm": 61, "633 nm": 58, "650 nm": 58}, "permittivity_at_633_nm": {"ε1": 1.3, "ε2": 27}, "interband_ε2": {"0.5 eV": 20, "0.75 eV": 33, "1 eV": 34, "1.25 eV": 32, "1.5 eV": 32, "2 eV": 27, "3 eV": 13, "5 eV": 6.7}, "colour_CIELAB": {"L*": 82, "a*": -2, "b*": 2, "C*": 3}, "sunlight_absorbed_by_an_opaque_piece_percent": 42, "daylight_through_a_10_nm_film_percent": 18, "width_of_hyperbolic_range_eV": 0.0, "absorption_of_a_small_sphere_in_water_um2_per_um3": {"400 to 700 nm": 14, "700 to 1350 nm": 3.8}, "mean_interband_ε2_from_800_to_2500_nm": 31}, "structure": {"cell": {"a": 10.661, "b": 7.97, "c": 8.733, "beta": 127.8}, "sites": [["Co", "2a", 0, 0, 0], ["Pt", "2b", 0, 0.5, 0], ["Pt", "4f", 0.25, 0.25, 0.5], ["Te", "4i", 0.2057, 0, 0.6659], ["Te", "4i", 0.2853, 0, 0.3204], ["Te", "8j", 0.045, 0.2395, 0.8414]], "relaxed_in": "r²SCAN+rVV10", "starting_structure": "a guess, made by putting other elements into another crystal's structure, and relaxing or resizing it with learned potentials"}, "ground_state": {"method": "r²SCAN+rVV10", "program": "dft", "energy_above_hull_meV_per_atom": 0, "magnetic_order": "none"}, "notes_on_the_results": {"notes": ["The free electrons' plasma energy is 3.44 eV (3.7 nearly perpendicular to the ab plane, 3.7 along b and 2.9 at 6° from a). The plasmon is given for light polarised in the direction in which the crystal conducts best. That polarisation's ε₁ first rises through zero at 0.52 eV, but with an ε₂ of 36 that is too damped to count as a plasmon. The lowest zero that is sharp, or has little loss, is the plasmon at 19.02 eV.", "Up to 8 eV, the mean ε₂ of the transitions between bands has a local peak of 34 at 1.0 eV. For light polarised in the direction in which the crystal conducts best, the ε₂ of the transitions between bands is already over 1 at 0.3 eV, the lowest energy that is looked at, so no onset is given. A clear window, in which it stays under 1 just above the plasmon, is looked for only where the plasmon lies under 5 eV.", "At 633 nm, by axis, ε is −3.7 + 28i nearly perpendicular to the ab plane, −3.0 + 29i along b and 10 + 23i at 4° from a. Depending on the polarisation, the reflectance runs from 52 to 61%, a contrast of 10 points by the unrounded values.", "The absorption of a small sphere of it in water has no strong, clear peak between 0.5 and 5 eV, but rises to 70 μm² per μm³ by 5 eV. The sphere's plasmon needs ε₁ near −3.5 and a small ε₂.", "From 1.61 eV to 2.35 eV, ε₁ is negative for one polarisation and positive for another, and that is the widest of several such stretches. But to count as hyperbolic it has to be larger in size than ε₂ in both, and no such range is 0.05 eV wide. Within that stretch it comes nearest at 2.15 eV, where ε is −6.4 + 26i perpendicular to the ab plane and 6.3 + 26i along a."]}, "run_times": {"this_property": ["r²SCAN+rVV10 single point with independent-particle optics (12 atoms, 192 k-points, 48-point k-mesh for the optics, 202 bands, k·p interpolation between the k-points): 69 s on 16 vCPUs (AMD EPYC)."]}}